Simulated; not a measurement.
{"formula": "RhP2", "space_group": "P2_1/c", "property": "point defect", "of": {"defect": "Si on P's site", "site": ["P", "4e", 0.1656, 0.1226, 0.813]}, "method": {"name": "DD-RSH-CAM supercell at one k-point, with the atoms held where r²SCAN left them after a search in PBEsol, and corrected for its size", "program": "VASP 6.6.1, with our DFT code for the band gap and the permittivities, and pydefect 0.10.1 for the correction", "known_error": "Four deep acceptors' levels were 0.4 to 1.2 eV deeper than measured."}, "notes": ["This method can miss carriers that trap themselves on low-spin Co in its oxides, so it may miss one on Rh here, and a shallow level may in truth be deep.", "Only the nearest neighbours are listed, so longer bonds may be left out.", "A shallow level's depth isn't the hybrid's own, since the model takes its mass and permittivity from the study in r²SCAN."], "caution": "Some of these results are doubtful; see the notes after them.", "values": {"host_band_gap_eV": 0.56, "stable_charges": [0, -1], "transition_levels": [{"charges": "0/-1", "above_valence_band_eV": 0.0, "below_conduction_band_eV": 0.56, "kind": "shallow acceptor"}]}, "structure": {"cell": {"a": 5.766, "b": 5.81, "c": 5.858, "beta": 112.47}, "sites": [["Rh", "4e", 0.2278, 0.0016, 0.2105], ["P", "4e", 0.1656, 0.1226, 0.813], ["P", "4e", 0.3398, 0.6198, 0.1335]], "relaxed_in": "r²SCAN", "starting_structure": "a calculated one from the Materials Project"}, "ground_state": {"method": "r²SCAN", "program": "our DFT code", "energy_above_hull_meV_per_atom": 0, "magnetic_order": "none"}, "notes_on_the_results": {"notes": ["Charges from +1 to −1 were calculated, in a supercell of 72 atoms whose images lie 10.9 Å apart. There, at one mean-value k-point, away from Γ, VASP relaxed seven defect structures with PBEsol, and then, with r²SCAN, the best at each charge that the defect held. A relaxation stops, often at its first step in the second functional, once it is predicted to gain under 4 meV more in the first or 8 meV in the second, and that gain is counted. One that runs out of steps may have up to 50 meV left. The size correction (after Kumagai and Oba) uses a static permittivity of 24 to 27 by axis. Of two sites it is on the one that is lowest at a charge of −1, by 0.01 eV in PBEsol. Its other charges were started only there, and on another site its levels may differ.", "VASP then ran DD-RSH-CAM on two of the defect's structures and on the perfect cell, with the atoms held. Those are the states that were stable in r²SCAN or might become so, and the hybrid hasn't tested any other charge. The valence-band top is the perfect cell's highest level, moved by r²SCAN's step from its k-point to the true top, and the gap of 0.6 eV is DD-RSH-CAM's by our DFT code. DD-RSH-CAM's share of exact exchange falls from 100% at short range to 5% at long range, which is the inverse of the crystal's electronic permittivity, and is half way between at 0.3 Å. Where a band edge is made of d levels whose shell isn't full, DD-RSH-CAM's gap can be far too wide: by 1 to 3 eV in the monoxides from MnO to NiO (Liu et al., 2020, J. Phys.: Condens. Matter 32, 015502). In our tests it is 0.7 eV too wide in TiO₂, whose shell is empty, and in LiCoO₂, whose cobalt has no moment, it is 6.5 eV where HSE06 gives 4.2.", "As the Fermi level rises through the gap, the defect's charge goes from 0 to −1. (0/−1) is shallow: no deeper state of its hole was found, and a hydrogen-like model with a calculated band mass of 0.39 free-electron masses binds it by under 0.01 eV. No positive state was found to be stable in the gap.", "Counting from the valence-band top, the study from r²SCAN's energies, in HSE06's gap of 0.8 eV, has (0/−1) shallow, under 0.01 eV from the valence-band top by a hydrogen-like model.", "At a charge of −1, it has 1 P at 2.25 Å and 3 Rh at 2.35 to 2.40 Å, where P had 1 P at 2.22 Å and 3 Rh at 2.33 Å.", "In DD-RSH-CAM some of the charge is in a band at a charge of 0, so that state is left out.", "These further numbers aren't settled. A state at a charge of 0 isn't counted, since some of the charge is in a band. If it is counted, then by DD-RSH-CAM's own states, at 0 and −1, (0/−1) lies 0.10 eV above the valence-band top. The energy of so spread a hole depends on the cell. At its one k-point, the perfect crystal's highest filled level lies 0.17 eV below the valence-band top, and the hole gains up to 0.10 eV by exchange with itself.", "The remaining notes are on the crystal's structure and ground state.", "In r²SCAN, a gap as narrow as this crystal's is often half the real one, or less."]}, "run_times": {"this_property": ["Our DFT code, r²SCAN DFPT permittivity and Born charges with their ground state (12 atoms, 128 k-points, 520-point k-mesh for the density and further k-points of its own for the field's response): 1.9 min on 16 vCPUs (AMD EPYC).", "Our DFT code, RPA@r²SCAN dielectric matrix at one q-point with its ground state (12 atoms, 4 k-points, 756 empty bands, 150 eV screening cutoff): 14 s on 16 vCPUs (AMD EPYC).", "Our DFT code, DD-RSH-CAM single point (12 atoms, 90 k-points): 87 s on 16 vCPUs (AMD EPYC).", "Our DFT code, DD-RSH-CAM's screened stand-in single point with band energies (12 atoms, 90 k-points, bands at 7 k-points): 2.9 min on 16 vCPUs (AMD EPYC).", "Our DFT code, r²SCAN single point (12 atoms, 48 k-points): 8 s on 4 vCPUs (AMD EPYC).", "Our DFT code, HSE06 single point with band energies (12 atoms, 90 k-points, bands at 7 k-points): 2.0 min on 16 vCPUs (AMD EPYC).", "Our DFT code, r²SCAN single point with band energies (12 atoms, 5×5×5 k-mesh, bands at 4 k-points): 10 s on 4 vCPUs (AMD EPYC).", "Our DFT code, r²SCAN DFPT Γ-point phonons, permittivity and Born charges with their ground state (12 atoms, 128 k-points, 520-point k-mesh for the density and further k-points of its own for the field's response): 2.2 min on 16 vCPUs (AMD EPYC).", "pydefect, finite-size charge corrections, 7 runs: 2 to 3 s each on 4 vCPUs (AMD EPYC), summing to 18 s.", "Its runs, timed or not, include those on the perfect crystal, and the semilocal search for the defect's structures."]}}